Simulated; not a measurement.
{"formula": "Na2SrThBr8", "space_group": "P2/m", "property": "Bader charges", "method": {"name": "r²SCAN+rVV10, with Bader's analysis of the density", "program": "our DFT code", "known_error": "In our tests on over 100 crystals, our DFT code's and VASP's mean charges of an element differed by 0.01 e in the median, and by about 0.3 e at most, in perchlorates, where our DFT code's match a calculation with all the electrons."}, "notes": ["Sites are numbered by element in the order of the structure's list, and are given only where an element's atoms differ by 0.05 e or more.", "A Bader charge is not an oxidation state: in a salt it's usually smaller, and in an alloy it also counts how the atoms share the space.", "Our own script averages the atoms' charges, and gives any maximum of the density on a bond between two like atoms of a non-metal or metalloid to those atoms.", "The values leave out spin–orbit coupling.", "The remaining notes are on the crystal's structure and ground state.", "The gap of a halide in r²SCAN+rVV10 is typically 25 to 35% too narrow, by our tests.", "With spin–orbit coupling a gap in r²SCAN+rVV10 is usually too narrow, so it needn't be nearer the real one than the gap without."], "structure": {"cell": {"a": 6.624, "b": 8.941, "c": 6.95, "beta": 91.86}, "sites": [["Na", "2i", 0, 0.2374, 0], ["Sr", "1g", 0.5, 0, 0.5], ["Th", "1h", 0.5, 0.5, 0.5], ["Br", "2m", 0.2381, 0, 0.1543], ["Br", "2n", 0.2455, 0.5, 0.1643], ["Br", "4o", 0.2568, 0.269, 0.6551]], "relaxed_in": "r²SCAN+rVV10", "starting_structure": "a calculated one from the Alexandria database"}, "values": {"mean_charges_e": {"Na": 0.88, "Sr": 1.6, "Th": 2.47, "Br": -0.73}, "charges_of_unlike_sites_e": {"Br1": -0.82, "Br2": -0.7, "Br3": -0.7}, "mean_basin_volumes_Å3": {"Na": 9.8, "Sr": 19.8, "Th": 21.3, "Br": 43.1}}, "ground_state": {"method": "r²SCAN+rVV10", "program": "our DFT code", "energy_above_hull_meV_per_atom": 67, "magnetic_order": "none"}, "run_times": {"this_property": ["Our DFT code, r²SCAN+rVV10 single point with Bader charges (12 atoms, 96 k-points): 14 s on 16 vCPUs (Intel Xeon)."]}}